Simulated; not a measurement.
{"material": "amorphous Si₆₇Ti₁₅Al₁₀P₈ oxide", "family": "silicate glasses and oxynitrides", "design": {"base": "Si", "second": "Al", "second_percent": 10, "third": "Ti", "third_percent": 15, "fourth": "P", "fourth_percent": 8, "nitrogen": 0}, "nominal_atomic_percent": {"Al": 3.34, "O": 66.56, "P": 2.68, "Si": 22.41, "Ti": 5.02}, "method": "One cell of this glass, which learned potentials quenched from the melt and DFT then relaxed. One cell's values scatter about the glass's. Springs kept the hot anions from pairing. So fast a quench leaves more disorder than a real glass has, and the composition may really crystallise or unmix. VASP then calculated the cells in r²SCAN+rVV10 at one k-point, without spin. A cell counts as relaxed if no force is over 0.15 eV/Å. A learned potential proposes how the ions follow a strain or a field, and directions in which it slides are pinned. That can leave one cell's modulus a fifth too high. The moduli are Voigt's averages, an upper bound. Neighbours are counted within 1.32 times the cation's usual distance to its three nearest anions, and their means are over the cations. The mean bond length averages each kind of bond's median. The formation energy is from the elements' crystals and molecules, whose runs had their own cutoff and k-meshes, with no correction. The electrons' responses are plain r²SCAN's. The spectrum is of independent electrons on a finer mesh, with the empty bands raised by HSE06's shift. Tauc's line is fitted where α is 30,000 to 100,000 per cm, and no gap is given where it ends well below the cells' lowest transitions. The index is at 633 nm, from ε∞ in a finite field, with that spectrum's dispersion.", "check_against_measurements": {"summary": "Against measurements on dense films and bulk glasses of oxides and oxynitrides, this method's mean error, and its root-mean-square error in a change, were: density 1% low and 5% (45 cases); Young's modulus 18% low and 21% (29 cases); index 1% high and 3% (34 cases); dielectric constant κ 3% low and 37% (76 cases); Tauc gap 13% low and 23% (31 cases, and 1 with no value). Over amorphous materials of all sorts, they were 1% high and 2% for 50 bond lengths, and 1% high and 13% for 53 coordination numbers. No formation energy or thermal conductivity was compared.", "properties": {"density": {"bar": "met", "least_change_taken_as_resolved": "12%"}, "Young's modulus": {"bar": "missed, with an error in a change of 21% (23% among films), against a bar of 11% and 64% for predicting no change", "least_change_taken_as_resolved": "26%"}, "refractive index": {"bar": "missed, with an error in a change of 4.1% among films, against a bar of 3.5% and 19% for predicting no change", "least_change_taken_as_resolved": "7%"}, "dielectric constant κ": {"bar": "missed, with an error in a change of 37% (45% among films), against a bar of 15% and 90% for predicting no change", "least_change_taken_as_resolved": "57%"}, "Tauc gap": {"bar": "missed, with an error in a change of 23%, against a bar of 9% and 39% for predicting no change", "least_change_taken_as_resolved": "26%"}, "mean bond length": {"bar": "missed, with an error in a change of 2.7% among films, against a bar of 2% and 22% for predicting no change", "least_change_taken_as_resolved": "4%"}, "mean coordination number": {"bar": "missed, with an error in a change of 13% (15% among films), against a bar of 10% and 69% for predicting no change", "least_change_taken_as_resolved": "17%"}}}, "atoms_in_the_cell": {"Al": 3, "O": 66, "P": 3, "Si": 22, "Ti": 5}, "density_g_per_cm3": 2.32, "youngs_modulus_gpa": 63.327, "mean_coordination": 4.121, "mean_bond_length_angstrom": 1.664, "formation_energy_ev_per_atom": -2.944, "static_dielectric_constant": 4.87, "refractive_index": 1.551, "tauc_gap_ev": 4.651, "bulk_modulus_gpa": 44.293, "shear_modulus_gpa": 25.095, "electronic_dielectric_constant": 2.358, "hse06_gap_between_levels_at_gamma_ev": 3.888, "failures": [], "structure_from_the_learned_potential": {"cubic_cell_side_angstrom": 11.401, "positions_angstrom": {"Al": [[2.205, 10.145, 10.156], [7.06, 3.433, 8.955], [9.055, 0.774, 9.157]], "O": [[10.442, 5.57, 0.352], [5.829, 2.886, 10.065], [10.49, 0.044, 1.334], [6.75, 9.65, 3.693], [8.205, 5.994, 6.552], [10.14, 1.229, 10.408], [7.803, 11.06, 9.777], [0.915, 8.235, 4.374], [0.903, 10.987, 7.42], [2.727, 7.516, 2.759], [5.814, 7.244, 6.997], [10.355, 6.959, 5.275], [0.07, 3.938, 9.553], [5.162, 7.151, 2.744], [11.054, 0.801, 5.53], [8.361, 4.577, 9.114], [0.901, 11.072, 10.788], [2.249, 2.897, 2.448], [3.555, 2.29, 0.117], [7.252, 9.423, 7.978], [1.149, 6.27, 9.081], [5.584, 4.202, 5.037], [4.208, 9.56, 3.413], [7.909, 0.619, 1.904], [0.82, 7.814, 6.991], [5.476, 0.447, 2.926], [3.219, 7.077, 7.647], [1.796, 2.061, 7.631], [6.298, 4.178, 7.609], [5.735, 9.84, 1.273], [6.313, 4.952, 2.649], [7.939, 1.922, 8.397], [9.692, 0.085, 7.675], [0.345, 6.853, 2.061], [8.931, 2.303, 5.758], [8.216, 8.559, 5.52], [3.913, 3.485, 7.024], [9.844, 1.52, 3.345], [1.847, 4.288, 0.19], [7.35, 6.935, 3.729], [0.739, 2.095, 0.419], [7.096, 6.856, 1.141], [7.78, 11.155, 5.595], [9.222, 10.336, 3.506], [2.243, 3.085, 5.138], [3.971, 7.602, 5.142], [10.416, 5.438, 7.731], [4.341, 9.34, 7.154], [3.063, 11.187, 8.804], [6.964, 2.506, 3.538], [5.733, 11.301, 8.269], [11.101, 3.34, 4.649], [8.512, 7.215, 8.576], [5.987, 2.359, 1.184], [3.496, 0.338, 6.565], [5.255, 0.446, 10.992], [1.852, 8.761, 9.245], [11.357, 4.308, 2.115], [3.48, 9.903, 11.275], [1.405, 4.504, 7.222], [9.556, 5.999, 2.788], [5.822, 9.54, 10.057], [10.662, 9.602, 5.973], [1.476, 5.574, 4.032], [8.218, 4.521, 4.455], [6.058, 1.965, 6.288]], "P": [[10.697, 5.703, 1.879], [6.718, 10.301, 9.06], [6.555, 6.507, 2.442]], "Si": [[8.055, 9.898, 4.597], [1.335, 7.043, 3.366], [2.174, 0.53, 7.538], [6.766, 4.05, 3.939], [6.599, 1.479, 2.371], [11.252, 0.673, 0.028], [2.355, 3.315, 6.719], [5.437, 3.489, 6.49], [5.546, 10.241, 2.828], [10.862, 11.053, 6.652], [5.165, 2.046, 11.231], [4.037, 7.96, 3.567], [1.772, 7.526, 8.267], [8.863, 5.694, 8.091], [4.327, 7.761, 6.712], [11.353, 8.147, 5.686], [0.41, 5.019, 8.379], [9.374, 0.229, 2.509], [2.251, 2.831, 0.859], [4.295, 10.827, 7.65], [5.008, 10.289, 11.326], [10.228, 2.016, 4.825]], "Ti": [[7.703, 1.299, 6.559], [1.248, 3.79, 3.785], [0.109, 4.025, 11.333], [8.776, 6.231, 4.648], [7.548, 7.753, 7.095]]}}, "structure_relaxed_by_dft": {"cubic_cell_side_angstrom": 11.431, "positions_angstrom": {"Al": [[2.197, 10.168, 10.18], [7.092, 3.443, 8.969], [9.095, 0.781, 9.167]], "O": [[10.481, 5.525, 0.378], [5.868, 2.868, 10.074], [10.484, 0.091, 1.333], [6.726, 9.697, 3.724], [8.224, 6.012, 6.546], [10.184, 1.253, 10.418], [7.837, 11.1, 9.78], [0.923, 8.224, 4.369], [0.919, 11.037, 7.405], [2.756, 7.466, 2.778], [5.837, 7.28, 6.989], [10.361, 7.004, 5.283], [0.072, 3.957, 9.555], [5.224, 7.183, 2.856], [11.06, 0.804, 5.52], [8.39, 4.603, 9.115], [0.894, 11.093, 10.823], [2.282, 2.888, 2.448], [3.561, 2.292, 0.082], [7.26, 9.453, 8.005], [1.14, 6.294, 9.076], [5.578, 4.225, 5.058], [4.183, 9.578, 3.4], [7.889, 0.635, 1.905], [0.83, 7.834, 6.985], [5.448, 0.445, 2.913], [3.235, 7.128, 7.685], [1.82, 2.076, 7.682], [6.318, 4.191, 7.63], [5.734, 9.854, 1.277], [6.348, 4.994, 2.683], [7.977, 1.934, 8.415], [9.734, 0.08, 7.692], [0.346, 6.794, 2.1], [8.965, 2.333, 5.801], [8.228, 8.659, 5.562], [3.922, 3.513, 7.05], [9.805, 1.54, 3.362], [1.831, 4.27, 0.181], [7.425, 6.936, 3.797], [0.761, 2.078, 0.418], [7.146, 6.936, 1.231], [7.801, 11.24, 5.586], [9.212, 10.378, 3.499], [2.254, 3.04, 5.167], [3.948, 7.653, 5.179], [10.443, 5.448, 7.713], [4.372, 9.388, 7.171], [3.065, 11.213, 8.829], [6.922, 2.51, 3.545], [5.753, 11.34, 8.306], [11.145, 3.332, 4.642], [8.559, 7.246, 8.555], [5.97, 2.371, 1.18], [3.521, 0.365, 6.596], [5.27, 0.443, 11.025], [1.829, 8.804, 9.246], [11.418, 4.256, 2.126], [3.493, 9.924, 11.275], [1.406, 4.514, 7.223], [9.591, 5.898, 2.804], [5.859, 9.583, 10.088], [10.716, 9.638, 5.965], [1.487, 5.548, 4.075], [8.225, 4.476, 4.493], [6.069, 1.983, 6.308]], "P": [[10.745, 5.635, 1.908], [6.745, 10.338, 9.083], [6.601, 6.546, 2.515]], "Si": [[8.05, 9.966, 4.602], [1.353, 7.011, 3.389], [2.19, 0.543, 7.56], [6.763, 4.052, 3.964], [6.572, 1.486, 2.371], [11.277, 0.675, 0.027], [2.366, 3.321, 6.744], [5.445, 3.506, 6.514], [5.528, 10.266, 2.83], [10.897, 11.089, 6.652], [5.176, 2.048, 11.242], [4.037, 7.979, 3.598], [1.769, 7.561, 8.275], [8.889, 5.713, 8.08], [4.343, 7.806, 6.742], [11.387, 8.174, 5.685], [0.408, 5.041, 8.371], [9.36, 0.25, 2.508], [2.265, 2.821, 0.855], [4.314, 10.872, 7.678], [5.021, 10.314, 11.351], [10.236, 2.03, 4.832]], "Ti": [[7.722, 1.332, 6.577], [1.285, 3.76, 3.805], [0.102, 4.002, 11.329], [8.835, 6.17, 4.662], [7.574, 7.803, 7.087]]}}, "run_times": ["melt and quench on the learned potential PET-MAD-S 1.6 (with VASP's single points, to correct its pressure), 6 runs (99 to 101 atoms): 2,889 to 9,259 s each on 4 vCPUs (AMD EPYC, Intel Xeon).", "r²SCAN+rVV10 relaxation in VASP, 6 runs (99 to 101 atoms): 201 to 1,066 s each on 16 vCPUs (AMD EPYC, Intel Xeon).", "r²SCAN response to a field in VASP, 4 runs (99 to 101 atoms): 1,484 to 2,214 s each on 16 vCPUs (AMD EPYC).", "r²SCAN response to a field in VASP (again, by damped steps, as the Born charges had missed their sum rule), 3 runs (99 atoms): 1,552 to 1,980 s each on 16 vCPUs (AMD EPYC, Intel Xeon).", "r²SCAN+rVV10 force constants in VASP, 4 runs (99 to 101 atoms): 757 to 1,051 s each on 16 vCPUs (AMD EPYC, Intel Xeon).", "r²SCAN+rVV10 elastic constants in VASP, 6 runs (99 to 101 atoms): 971 to 1,372 s each on 16 vCPUs (AMD EPYC, Intel Xeon).", "HSE06 levels in VASP, 4 runs (99 to 101 atoms): 156 to 265 s each on 16 vCPUs (AMD EPYC, Intel Xeon).", "r²SCAN optical spectrum in VASP, 4 runs (99 to 101 atoms): 473 to 826 s each on 16 vCPUs (AMD EPYC, Intel Xeon)."]}